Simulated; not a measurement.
{"film": "organosilicate glass (SiCOH) with one methyl group to three Si", "gas": "HCl", "bond": "Si–CH₃", "reaction": "Si–CH₃ + HCl → Si–Cl + CH₄", "method": "Plane-wave PAW DFT in VASP 6.6.1, at Γ, in fixed periodic cells with one molecule and no spin. The learned potential PET-MAD, with D3(BJ), proposed paths from each bond's roomiest sides, chose the bonds that DFT repeats, and chose the optimiser's steps. r²SCAN+rVV10 converged every minimum and saddle on its own forces at 400 eV, and relaxed down both sides of each saddle. Vibrations, and the energies that an outcome or a doubt quotes, are also at those settings. The other energies are single points at those structures, at 600 eV and with harder PAW datasets for most non-metals, in r²SCAN+rVV10, r²SCAN, rev-vdW-DF2 and PBE0-D3(BJ), of which the last three may prefer other structures. The top and the products were also tried as a triplet and with opposed spins, in r²SCAN+rVV10.", "cells": "The film is modelled by 5 periodic cells, with no surface, which were chosen from 12 for a low energy and a wide gap. Each was built from chosen groups, with no dangling bond, by Wooten, Winer and Weaire's bond switching on our own rough springs, at a chosen 1.72 g/cm³, so its chemistry is assumed, and a deposited film has more defects. The learned potential PET-MAD-S 1.6 then relaxed each, with or without a brief anneal, and kept whichever of 60 or more local disturbances lowered it, and r²SCAN+rVV10 relaxed it to zero stress. This record uses 3 of them, with their atoms relaxed again in VASP.", "atoms_in_a_cell": {"Si": 30, "C": 10, "O": 55, "H": 30}, "check_against_measurements": "These reactions missed our check against the literature, which is thin, and covers only H₂O and H₂ at Si–O, Ge–O, Si–Si and Si–N. With zero-point energies, r²SCAN+rVV10's lowest energies of reaction were 0.5 to 1.6 eV under four measured enthalpies, in silica, a sodium silicate and amorphous silicon, with one sign right. That mean error of 1.1 eV, or 530% of their size, misses both our first mark of 35% and the looser 0.3 eV that replaced it. Looking afterwards, we found each measured value between our lowest and typical ones, so these quickly made cells' most strained bonds are probably weaker than those that such measurements see. Only two of three measured orders were right, as H₂ came out harder to free from silicon than from its nitride. Two barriers met their mark of 25% on average, which says little: H₂'s release from silicon was 36% too high, and SiO₂'s typical barrier for H₂O matched a value that a model only extrapolates from the growth of cracks.", "known_errors": "In 14 such reactions of small molecules, all four functionals put the top too low against CCSD(T), by 0.16 to 0.23 eV on average (12 to 18%). So their agreement doesn't bound the error, and a rate may be 10³ to 10⁴ times too high at 25 °C, though tunnelling would raise the true one. Their energies of reaction were 0.03 to 0.05 eV off (4 to 8%). At 26 bonds in films, none of them a sulphide or selenide, our second DFT code agreed in r²SCAN+rVV10 to about 0.01 eV (1 to 2%). So did a 2×2×2 mesh, but for In₂O₃ and silicon's Si–Si, where it was 0.05 to 0.08 eV higher (3 to 13%). The search can miss the molecule's lowest pose near a bond, which leaves a barrier too low. The rest is by the learned potential. In a cell twice as wide, tops moved by 0.05 eV on average (3%) and products by 0.08 eV (13%), mostly down. The choice of random bonds leaves a typical value unsure by about 0.2 eV (11% of a top, and 27% of an energy of reaction), and a lowest value depends on these cells' few most strained bonds. In eight cases of silicon's compounds with no metal, a search with twice the effort moved no lowest or median top or energy of reaction by over 0.07 eV (7% of their mean size).", "definitions": "The molecule H–Y splits across one of the film's bonds M–X, to give M–Y and X–H. Here M is Si, X is C, and Y is the molecule's Cl. Energies over the free gas include the strain of making room in a cell of fixed volume, which a surface would spare, and which can outweigh the bonds' own energies in a dense film or for a large molecule. The molecule reacts alone, inside the film. A second molecule, a surface, a charge or a radical can lower the barrier greatly. Other reactions, as where H goes to an atom that isn't bonded to M, weren't searched, and may be easier or end lower. These products too may lie lower once they have moved further apart. The top is the path's highest saddle, and the barrier counts from the lowest minimum found before it, which is usually the intact molecule near the bond or bound to M. Its way through the film to that minimum isn't included, and may be the slower step. The potential also proposed other forms of the molecule and of the products near the path's two ends, and the ways between those and the path weren't followed. The energy of reaction is that of the products' lowest form found, with the molecule that leaves taken to the gas. Where the film relaxed lower once the gas was taken away, energies count from that. Rates are for one bond, by harmonic transition-state theory, with no tunnelling or back reaction. Only the molecule, M, X and X's own H vibrate, none more softly than 60 cm⁻¹. A prefactor goes with the barrier as given, and so holds the zero-point term. The rate at 1 bar is the rate once there times the chance that a molecule is there, in equilibrium with an ideal gas, and free energies have each gas at 1 bar. The film needn't last at these temperatures.", "search": "The cells have 30 such bonds. The potential searched 24 at random, and 6 more whose tops or products were their cell's lowest in a quicker look at the rest. At the random ones it found a saddle at 24. Those counts aren't DFT's.", "summary_eV": {"the lowest top over the free gas": {"r²SCAN+rVV10": 1.49, "r²SCAN": 1.7, "rev-vdW-DF2": 1.47, "PBE0-D3(BJ)": 1.59}, "the barrier at the bond with the lowest top": {"r²SCAN+rVV10": 1.95, "r²SCAN": 1.94, "rev-vdW-DF2": 1.89, "PBE0-D3(BJ)": 2.02}, "the lowest energy of reaction": {"r²SCAN+rVV10": -1.03, "r²SCAN": -1.04, "rev-vdW-DF2": -0.95, "PBE0-D3(BJ)": -0.98}, "a typical top over the free gas": {"r²SCAN+rVV10": 1.71, "r²SCAN": 1.96, "rev-vdW-DF2": 1.74, "PBE0-D3(BJ)": 1.82, "note": "It's over 3 bonds."}, "a typical barrier": {"r²SCAN+rVV10": 1.96, "r²SCAN": 1.98, "rev-vdW-DF2": 1.95, "PBE0-D3(BJ)": 2.06, "note": "It's over 3 bonds."}, "a typical energy of reaction": {"r²SCAN+rVV10": -1.0, "r²SCAN": -1.01, "rev-vdW-DF2": -0.92, "PBE0-D3(BJ)": -0.95, "note": "It's over 3 bonds."}}, "methods_agree_on": {"the sign of the lowest energy of reaction": true, "the sign of a typical energy of reaction": true, "the order of the bonds' tops": true, "the order of their energies of reaction": true}, "bonds": [{"cell": 1, "atoms_M_and_X": [16, 32], "chosen_for": "being typical", "outcome": "The path has one saddle.", "over_the_free_gas_and_the_bare_film_eV": {"before the top": {"r²SCAN+rVV10": -0.12, "r²SCAN": 0.14, "rev-vdW-DF2": -0.05, "PBE0-D3(BJ)": -0.07}, "top": {"r²SCAN+rVV10": 1.72, "r²SCAN": 1.97, "rev-vdW-DF2": 1.73, "PBE0-D3(BJ)": 1.85}, "products": {"r²SCAN+rVV10": -0.99, "r²SCAN": -0.99, "rev-vdW-DF2": -0.9, "PBE0-D3(BJ)": -0.93}}, "barrier_eV": {"r²SCAN+rVV10": 1.84, "r²SCAN": 1.83, "rev-vdW-DF2": 1.78, "PBE0-D3(BJ)": 1.91}, "r²SCAN+rVV10": {"zero-point_energies_to_add_eV": {"before the top": 0.07, "top": 0.04, "products": 0.08}, "top's_imaginary_wavenumber_with_the_rest_of_the_film_held_per_cm": 373, "bare_film": {"M's_neighbours_Å": "O 1.63, O 1.63, O 1.65, C 1.83", "X's_neighbours_Å": "H 1.09, H 1.09, H 1.10, Si 1.83", "angles_at_X_from_M_degrees": [110, 110, 112], "distances_Å": {"M–X": 1.83}, "Bader_charges": {"M": 3.15, "X": -0.78}, "gap_at_Γ_eV": {"r²SCAN+rVV10": 6.2, "PBE0-D3(BJ)": 8.0}}, "before the top": {"distances_Å": {"M–X": 1.83, "M–Y": 3.66, "Y–H": 1.3, "X–H": 2.8}, "Bader_charges": {"M": 3.14, "X": -0.78, "Y": -0.39, "H": 0.37}, "Y's_neighbours_Å": "H 1.30", "gap_at_Γ_eV": {"r²SCAN+rVV10": 6.11, "PBE0-D3(BJ)": 7.85}}, "top": {"distances_Å": {"M–X": 2.16, "M–Y": 2.7, "Y–H": 1.77, "X–H": 1.24}, "Bader_charges": {"M": 3.16, "X": -0.57, "Y": -0.66, "H": 0.16}, "gap_at_Γ_eV": {"r²SCAN+rVV10": 4.91, "PBE0-D3(BJ)": 6.54}}, "products": {"distances_Å": {"M–Y": 2.03}, "Bader_charges": {"M": 3.2, "Y": -0.76}, "Y's_neighbours_Å": "Si 2.03", "gap_at_Γ_eV": {"r²SCAN+rVV10": 6.26, "PBE0-D3(BJ)": 8.06}}, "atoms_about_M_at_the_top_Å": "Si(M) 0.00 0.00 0.00; O 1.34 0.18 0.86; O -0.41 -1.49 -0.46; O -1.30 0.41 0.93; H(H) 0.41 1.05 -1.39; C(X) -0.09 2.01 -0.79; H 0.18 2.32 0.22; H -1.14 2.16 -1.01; Cl(Y) 1.23 -0.15 -2.40; Si -2.77 -0.29 0.97; H 0.54 2.58 -1.48", "rates": {"25 °C": {"log10_prefactor_per_s": 13.2, "log10_rate_once_there_per_s": -17.8, "log10_rate_at_1_bar_per_s": -24.3, "its_range_over_the_methods": [-28.5, -24.3], "free_energy_of_reaction_eV": -0.89}, "400 °C": {"log10_prefactor_per_s": 12.9, "log10_rate_once_there_per_s": -0.8, "log10_rate_at_1_bar_per_s": -7.8, "its_range_over_the_methods": [-9.7, -7.8], "free_energy_of_reaction_eV": -0.84}, "900 °C": {"log10_prefactor_per_s": 12.8, "log10_rate_once_there_per_s": 4.9, "log10_rate_at_1_bar_per_s": -2.1, "its_range_over_the_methods": [-3.2, -2.1], "free_energy_of_reaction_eV": -0.75}}}}, {"cell": 2, "atoms_M_and_X": [13, 31], "chosen_for": "a low top", "outcome": "The path has one saddle.", "over_the_free_gas_and_the_bare_film_eV": {"before the top": {"r²SCAN+rVV10": -0.46, "r²SCAN": -0.24, "rev-vdW-DF2": -0.42, "PBE0-D3(BJ)": -0.43}, "top": {"r²SCAN+rVV10": 1.49, "r²SCAN": 1.7, "rev-vdW-DF2": 1.47, "PBE0-D3(BJ)": 1.59}, "products": {"r²SCAN+rVV10": -1.02, "r²SCAN": -1.02, "rev-vdW-DF2": -0.92, "PBE0-D3(BJ)": -0.96}}, "barrier_eV": {"r²SCAN+rVV10": 1.95, "r²SCAN": 1.94, "rev-vdW-DF2": 1.89, "PBE0-D3(BJ)": 2.02}, "r²SCAN+rVV10": {"zero-point_energies_to_add_eV": {"before the top": 0.06, "top": 0.06, "products": 0.08}, "top's_imaginary_wavenumber_with_the_rest_of_the_film_held_per_cm": 256, "bare_film": {"M's_neighbours_Å": "O 1.62, O 1.63, O 1.63, C 1.84", "X's_neighbours_Å": "H 1.09, H 1.09, H 1.10, Si 1.84", "angles_at_X_from_M_degrees": [111, 111, 111], "distances_Å": {"M–X": 1.84}, "Bader_charges": {"M": 3.16, "X": -0.71}, "gap_at_Γ_eV": {"r²SCAN+rVV10": 6.16, "PBE0-D3(BJ)": 7.95}}, "before the top": {"distances_Å": {"M–X": 1.83, "M–Y": 4.21, "Y–H": 1.3, "X–H": 3.87}, "Bader_charges": {"M": 3.16, "X": -0.75, "Y": -0.4, "H": 0.38}, "Y's_neighbours_Å": "H 1.30", "gap_at_Γ_eV": {"r²SCAN+rVV10": 6.19, "PBE0-D3(BJ)": 7.98}}, "top": {"distances_Å": {"M–X": 2.24, "M–Y": 2.72, "Y–H": 1.89, "X–H": 1.2}, "Bader_charges": {"M": 3.18, "X": -0.43, "Y": -0.71, "H": 0.08}, "gap_at_Γ_eV": {"r²SCAN+rVV10": 4.72, "PBE0-D3(BJ)": 6.37}}, "products": {"distances_Å": {"M–Y": 2.03}, "Bader_charges": {"M": 3.21, "Y": -0.77}, "Y's_neighbours_Å": "Si 2.03", "gap_at_Γ_eV": {"r²SCAN+rVV10": 6.27, "PBE0-D3(BJ)": 8.07}}, "atoms_about_M_at_the_top_Å": "Si(M) 0.00 0.00 0.00; O -0.85 1.33 0.18; O -0.17 -1.28 0.95; O 1.53 0.55 0.13; H(H) -0.45 -0.60 -1.63; C(X) 0.68 -0.66 -2.03; H 1.38 -1.33 -1.54; H 1.12 0.29 -2.33; Cl(Y) -2.29 -0.81 -1.23; H 0.25 -1.17 -2.90; H -3.33 -1.74 1.37", "rates": {"25 °C": {"log10_prefactor_per_s": 12.4, "log10_rate_once_there_per_s": -20.6, "log10_rate_at_1_bar_per_s": -20.9, "its_range_over_the_methods": [-24.1, -20.3], "free_energy_of_reaction_eV": -0.91}, "400 °C": {"log10_prefactor_per_s": 12.4, "log10_rate_once_there_per_s": -2.2, "log10_rate_at_1_bar_per_s": -6.0, "its_range_over_the_methods": [-7.6, -5.8], "free_energy_of_reaction_eV": -0.86}, "900 °C": {"log10_prefactor_per_s": 12.4, "log10_rate_once_there_per_s": 4.0, "log10_rate_at_1_bar_per_s": -0.9, "its_range_over_the_methods": [-1.8, -0.8], "free_energy_of_reaction_eV": -0.76}}}}, {"cell": 2, "atoms_M_and_X": [25, 33], "chosen_for": "being typical", "outcome": "The path has one saddle. The barrier counts from another minimum of the molecule's, which lies 0.10 eV under the path's start.", "over_the_free_gas_and_the_bare_film_eV": {"before the top": {"r²SCAN+rVV10": -0.25, "r²SCAN": 0.0, "rev-vdW-DF2": -0.18, "PBE0-D3(BJ)": -0.23}, "top": {"r²SCAN+rVV10": 1.73, "r²SCAN": 1.97, "rev-vdW-DF2": 1.73, "PBE0-D3(BJ)": 1.85}, "products": {"r²SCAN+rVV10": -1.01, "r²SCAN": -1.02, "rev-vdW-DF2": -0.94, "PBE0-D3(BJ)": -0.97}}, "barrier_eV": {"r²SCAN+rVV10": 1.97, "r²SCAN": 1.97, "rev-vdW-DF2": 1.9, "PBE0-D3(BJ)": 2.08}, "r²SCAN+rVV10": {"zero-point_energies_to_add_eV": {"before the top": 0.06, "top": 0.06, "products": 0.07}, "top's_imaginary_wavenumber_with_the_rest_of_the_film_held_per_cm": 237, "bare_film": {"M's_neighbours_Å": "O 1.62, O 1.63, O 1.63, C 1.83", "X's_neighbours_Å": "H 1.09, H 1.09, H 1.09, Si 1.83", "angles_at_X_from_M_degrees": [109, 111, 112], "distances_Å": {"M–X": 1.83}, "Bader_charges": {"M": 3.16, "X": -0.74}, "gap_at_Γ_eV": {"r²SCAN+rVV10": 6.16, "PBE0-D3(BJ)": 7.95}}, "before the top": {"distances_Å": {"M–X": 1.83, "M–Y": 3.82, "Y–H": 1.31, "X–H": 4.53}, "Bader_charges": {"M": 3.16, "X": -0.77, "Y": -0.42, "H": 0.39}, "Y's_neighbours_Å": "H 1.31", "gap_at_Γ_eV": {"r²SCAN+rVV10": 6.15, "PBE0-D3(BJ)": 7.91}}, "top": {"distances_Å": {"M–X": 2.2, "M–Y": 2.65, "Y–H": 1.89, "X–H": 1.2}, "Bader_charges": {"M": 3.17, "X": -0.46, "Y": -0.69, "H": 0.1}, "gap_at_Γ_eV": {"r²SCAN+rVV10": 4.94, "PBE0-D3(BJ)": 6.57}}, "products": {"distances_Å": {"M–Y": 2.03}, "Bader_charges": {"M": 3.2, "Y": -0.76}, "Y's_neighbours_Å": "Si 2.03", "gap_at_Γ_eV": {"r²SCAN+rVV10": 6.16, "PBE0-D3(BJ)": 7.95}}, "atoms_about_M_at_the_top_Å": "Si(M) 0.00 0.00 0.00; O 1.10 1.04 -0.51; O -1.60 0.18 -0.07; O 0.31 -0.10 1.58; H(H) 0.32 -1.44 -1.00; C(X) 0.45 -2.15 -0.04; H -0.43 -2.34 0.58; H 1.37 -2.08 0.52; Cl(Y) 0.04 -0.48 -2.61; H 0.52 -2.97 -0.77; H 2.73 -2.16 -1.86; H 0.59 -3.10 2.60; H -1.25 -2.64 -3.14; H -2.16 -0.14 -3.94", "rates": {"25 °C": {"log10_prefactor_per_s": 12.5, "log10_rate_once_there_per_s": -20.9, "log10_rate_at_1_bar_per_s": -24.7, "its_range_over_the_methods": [-28.8, -24.6], "free_energy_of_reaction_eV": -0.93}, "400 °C": {"log10_prefactor_per_s": 12.5, "log10_rate_once_there_per_s": -2.3, "log10_rate_at_1_bar_per_s": -7.9, "its_range_over_the_methods": [-9.7, -7.9], "free_energy_of_reaction_eV": -0.9}, "900 °C": {"log10_prefactor_per_s": 12.5, "log10_rate_once_there_per_s": 4.0, "log10_rate_at_1_bar_per_s": -2.1, "its_range_over_the_methods": [-3.1, -2.1], "free_energy_of_reaction_eV": -0.83}}}}, {"cell": 3, "atoms_M_and_X": [4, 34], "chosen_for": "being typical", "outcome": "The path has one saddle.", "over_the_free_gas_and_the_bare_film_eV": {"before the top": {"r²SCAN+rVV10": -0.4, "r²SCAN": -0.22, "rev-vdW-DF2": -0.4, "PBE0-D3(BJ)": -0.41}, "top": {"r²SCAN+rVV10": 1.68, "r²SCAN": 1.92, "rev-vdW-DF2": 1.76, "PBE0-D3(BJ)": 1.76}, "products": {"r²SCAN+rVV10": -1.01, "r²SCAN": -1.02, "rev-vdW-DF2": -0.93, "PBE0-D3(BJ)": -0.95}}, "barrier_eV": {"r²SCAN+rVV10": 2.08, "r²SCAN": 2.14, "rev-vdW-DF2": 2.16, "PBE0-D3(BJ)": 2.17}, "r²SCAN+rVV10": {"zero-point_energies_to_add_eV": {"before the top": 0.04, "top": 0.06, "products": 0.07}, "top's_imaginary_wavenumber_with_the_rest_of_the_film_held_per_cm": 240, "bare_film": {"M's_neighbours_Å": "O 1.62, O 1.64, O 1.64, C 1.84", "X's_neighbours_Å": "H 1.09, H 1.09, H 1.10, Si 1.84", "angles_at_X_from_M_degrees": [107, 113, 114], "distances_Å": {"M–X": 1.84}, "Bader_charges": {"M": 3.15, "X": -0.79}, "gap_at_Γ_eV": {"r²SCAN+rVV10": 6.27, "PBE0-D3(BJ)": 8.08}}, "before the top": {"distances_Å": {"M–X": 1.84, "M–Y": 6.1, "Y–H": 1.29, "X–H": 4.48}, "Bader_charges": {"M": 3.15, "X": -0.77, "Y": -0.34, "H": 0.33}, "Y's_neighbours_Å": "H 1.29", "gap_at_Γ_eV": {"r²SCAN+rVV10": 6.27, "PBE0-D3(BJ)": 8.13}}, "top": {"distances_Å": {"M–X": 2.15, "M–Y": 2.59, "Y–H": 1.89, "X–H": 1.17}, "Bader_charges": {"M": 3.17, "X": -0.54, "Y": -0.71, "H": 0.15}, "gap_at_Γ_eV": {"r²SCAN+rVV10": 5.06, "PBE0-D3(BJ)": 6.75}}, "products": {"distances_Å": {"M–Y": 2.03}, "Bader_charges": {"M": 3.2, "Y": -0.76}, "Y's_neighbours_Å": "Si 2.03", "gap_at_Γ_eV": {"r²SCAN+rVV10": 6.32, "PBE0-D3(BJ)": 8.11}}, "atoms_about_M_at_the_top_Å": "Si(M) 0.00 0.00 0.00; O -0.21 1.14 1.08; O -0.90 -1.27 -0.39; O 1.31 -0.75 0.65; H(H) 0.10 1.15 -1.38; C(X) 1.18 0.76 -1.63; H 2.03 0.92 -0.99; H 1.17 -0.19 -2.16; Cl(Y) -1.79 1.28 -1.36; H 1.20 1.53 -2.42; H 0.90 3.38 -0.01; H -3.96 0.59 0.27; O 3.63 -0.48 -2.48; H -3.49 3.00 -1.30", "rates": {"25 °C": {"log10_prefactor_per_s": 11.6, "log10_rate_once_there_per_s": -23.6, "log10_rate_at_1_bar_per_s": -24.0, "its_range_over_the_methods": [-28.0, -24.0], "free_energy_of_reaction_eV": -0.93}, "400 °C": {"log10_prefactor_per_s": 11.7, "log10_rate_once_there_per_s": -3.9, "log10_rate_at_1_bar_per_s": -7.4, "its_range_over_the_methods": [-9.3, -7.4], "free_energy_of_reaction_eV": -0.9}, "900 °C": {"log10_prefactor_per_s": 11.7, "log10_rate_once_there_per_s": 2.7, "log10_rate_at_1_bar_per_s": -1.7, "its_range_over_the_methods": [-2.8, -1.7], "free_energy_of_reaction_eV": -0.84}}}}, {"cell": 3, "atoms_M_and_X": [16, 38], "chosen_for": "low products", "outcome": "The path has one saddle. The barrier counts from another minimum of the molecule's, which lies 0.06 eV under the path's start.", "over_the_free_gas_and_the_bare_film_eV": {"before the top": {"r²SCAN+rVV10": -0.4, "r²SCAN": -0.23, "rev-vdW-DF2": -0.43, "PBE0-D3(BJ)": -0.42}, "top": {"r²SCAN+rVV10": 1.79, "r²SCAN": 2.04, "rev-vdW-DF2": 1.77, "PBE0-D3(BJ)": 1.91}, "products": {"r²SCAN+rVV10": -1.03, "r²SCAN": -1.04, "rev-vdW-DF2": -0.95, "PBE0-D3(BJ)": -0.98}}, "barrier_eV": {"r²SCAN+rVV10": 2.19, "r²SCAN": 2.27, "rev-vdW-DF2": 2.21, "PBE0-D3(BJ)": 2.33}, "r²SCAN+rVV10": {"zero-point_energies_to_add_eV": {"before the top": 0.05, "top": 0.04, "products": 0.08}, "top's_imaginary_wavenumber_with_the_rest_of_the_film_held_per_cm": 358, "bare_film": {"M's_neighbours_Å": "O 1.62, O 1.63, O 1.63, C 1.84", "X's_neighbours_Å": "H 1.09, H 1.09, H 1.10, Si 1.84", "angles_at_X_from_M_degrees": [111, 111, 111], "distances_Å": {"M–X": 1.84}, "Bader_charges": {"M": 3.16, "X": -0.76}, "gap_at_Γ_eV": {"r²SCAN+rVV10": 6.27, "PBE0-D3(BJ)": 8.08}}, "before the top": {"distances_Å": {"M–X": 1.84, "M–Y": 7.08, "Y–H": 1.29, "X–H": 5.34}, "Bader_charges": {"M": 3.16, "X": -0.81, "Y": -0.36, "H": 0.35}, "Y's_neighbours_Å": "H 1.29", "gap_at_Γ_eV": {"r²SCAN+rVV10": 6.25, "PBE0-D3(BJ)": 8.1}}, "top": {"distances_Å": {"M–X": 2.21, "M–Y": 2.82, "Y–H": 1.82, "X–H": 1.23}, "Bader_charges": {"M": 3.16, "X": -0.5, "Y": -0.69, "H": 0.13}, "gap_at_Γ_eV": {"r²SCAN+rVV10": 4.66, "PBE0-D3(BJ)": 6.33}}, "products": {"distances_Å": {"M–Y": 2.04}, "Bader_charges": {"M": 3.2, "Y": -0.77}, "Y's_neighbours_Å": "Si 2.04", "gap_at_Γ_eV": {"r²SCAN+rVV10": 6.27, "PBE0-D3(BJ)": 8.03}}, "atoms_about_M_at_the_top_Å": "Si(M) 0.00 0.00 0.00; O 1.15 -0.95 -0.57; O -1.46 -0.38 -0.52; O 0.21 1.53 -0.49; H(H) 0.04 -0.25 1.80; C(X) 0.91 0.61 1.91; H 1.87 0.50 1.41; H 0.59 1.64 1.99; Cl(Y) -0.94 -1.77 1.98; H 1.04 0.18 2.92; H -1.50 2.35 1.64; H -2.32 -3.65 0.40; H -3.67 -1.97 2.30", "rates": {"25 °C": {"log10_prefactor_per_s": 11.8, "log10_rate_once_there_per_s": -25.2, "log10_rate_at_1_bar_per_s": -25.7, "its_range_over_the_methods": [-29.8, -25.7], "free_energy_of_reaction_eV": -0.93}, "400 °C": {"log10_prefactor_per_s": 11.7, "log10_rate_once_there_per_s": -4.7, "log10_rate_at_1_bar_per_s": -8.4, "its_range_over_the_methods": [-10.3, -8.3], "free_energy_of_reaction_eV": -0.88}, "900 °C": {"log10_prefactor_per_s": 11.6, "log10_rate_once_there_per_s": 2.2, "log10_rate_at_1_bar_per_s": -2.4, "its_range_over_the_methods": [-3.5, -2.4], "free_energy_of_reaction_eV": -0.79}}}}, {"cell": 3, "atoms_M_and_X": [20, 35], "chosen_for": "a low top", "outcome": "The path has one saddle.", "over_the_free_gas_and_the_bare_film_eV": {"before the top": {"r²SCAN+rVV10": -0.4, "r²SCAN": -0.2, "rev-vdW-DF2": -0.38, "PBE0-D3(BJ)": -0.4}, "top": {"r²SCAN+rVV10": 1.56, "r²SCAN": 1.81, "rev-vdW-DF2": 1.58, "PBE0-D3(BJ)": 1.67}, "products": {"r²SCAN+rVV10": -1.03, "r²SCAN": -1.03, "rev-vdW-DF2": -0.93, "PBE0-D3(BJ)": -0.97}}, "barrier_eV": {"r²SCAN+rVV10": 1.96, "r²SCAN": 2.01, "rev-vdW-DF2": 1.96, "PBE0-D3(BJ)": 2.08}, "r²SCAN+rVV10": {"zero-point_energies_to_add_eV": {"before the top": 0.05, "top": 0.05, "products": 0.08}, "top's_imaginary_wavenumber_with_the_rest_of_the_film_held_per_cm": 267, "bare_film": {"M's_neighbours_Å": "O 1.62, O 1.63, O 1.63, C 1.84", "X's_neighbours_Å": "H 1.09, H 1.10, H 1.10, Si 1.84", "angles_at_X_from_M_degrees": [110, 111, 112], "distances_Å": {"M–X": 1.84}, "Bader_charges": {"M": 3.15, "X": -0.78}, "gap_at_Γ_eV": {"r²SCAN+rVV10": 6.27, "PBE0-D3(BJ)": 8.08}}, "before the top": {"distances_Å": {"M–X": 1.83, "M–Y": 5.3, "Y–H": 1.29, "X–H": 3.22}, "Bader_charges": {"M": 3.15, "X": -0.78, "Y": -0.35, "H": 0.34}, "Y's_neighbours_Å": "H 1.29", "gap_at_Γ_eV": {"r²SCAN+rVV10": 6.17, "PBE0-D3(BJ)": 7.97}}, "top": {"distances_Å": {"M–X": 2.16, "M–Y": 2.6, "Y–H": 1.85, "X–H": 1.2}, "Bader_charges": {"M": 3.17, "X": -0.56, "Y": -0.69, "H": 0.16}, "gap_at_Γ_eV": {"r²SCAN+rVV10": 5.05, "PBE0-D3(BJ)": 6.75}}, "products": {"distances_Å": {"M–Y": 2.03}, "Bader_charges": {"M": 3.2, "Y": -0.76}, "Y's_neighbours_Å": "Si 2.03", "gap_at_Γ_eV": {"r²SCAN+rVV10": 6.28, "PBE0-D3(BJ)": 8.08}}, "atoms_about_M_at_the_top_Å": "Si(M) 0.00 0.00 0.00; O 1.03 0.41 -1.15; O -0.36 0.92 1.26; O -1.42 -0.05 -0.80; H(H) 0.78 -1.47 0.68; C(X) -0.18 -2.12 0.40; H -1.13 -1.92 0.90; H -0.32 -2.45 -0.63; Cl(Y) 2.14 -0.45 1.41; H 0.31 -2.91 0.97; H 0.91 0.46 3.60; H 2.96 -2.96 0.24; O -2.87 -3.32 0.91; H 4.63 1.03 0.98; H 5.00 -0.70 0.99", "rates": {"25 °C": {"log10_prefactor_per_s": 11.8, "log10_rate_once_there_per_s": -21.4, "log10_rate_at_1_bar_per_s": -21.9, "its_range_over_the_methods": [-26.0, -21.9], "free_energy_of_reaction_eV": -0.94}, "400 °C": {"log10_prefactor_per_s": 11.7, "log10_rate_once_there_per_s": -3.0, "log10_rate_at_1_bar_per_s": -6.5, "its_range_over_the_methods": [-8.4, -6.5], "free_energy_of_reaction_eV": -0.9}, "900 °C": {"log10_prefactor_per_s": 11.7, "log10_rate_once_there_per_s": 3.2, "log10_rate_at_1_bar_per_s": -1.2, "its_range_over_the_methods": [-2.3, -1.2], "free_energy_of_reaction_eV": -0.83}}}}], "run_times": ["r²SCAN+rVV10 relaxation of the film alone, in VASP, 3 runs (125 atoms): 247 to 296 s each on 16 vCPUs (AMD EPYC, Intel Xeon).", "a search for the reaction's paths with the learned potential PET-MAD and D3(BJ), 3 runs (127 atoms): 1,499 to 1,915 s each on 8 vCPUs (Intel Xeon).", "r²SCAN+rVV10 search for the saddle and its two sides, in VASP, with the learned potential PET-MAD choosing the steps, 6 runs (127 atoms): 2,422 to 2,956 s each on 16 vCPUs (AMD EPYC, Intel Xeon).", "r²SCAN+rVV10 relaxation of the products, in VASP, with the learned potential PET-MAD choosing the steps, 12 runs (122 atoms): 183 to 584 s each on 16 vCPUs (AMD EPYC, Intel Xeon).", "single points in r²SCAN+rVV10, then rev-vdW-DF2, then r²SCAN, then PBE0-D3(BJ), in VASP, 23 runs (2 to 127 atoms): 166 to 1,884 s each on 16 vCPUs (AMD EPYC, Intel Xeon).", "r²SCAN+rVV10 vibrations of the reacting atoms, by finite differences, in VASP, 24 runs (122 to 127 atoms): 575 to 2,975 s each on 16 vCPUs (AMD EPYC, Intel Xeon).", "r²SCAN+rVV10 single points with no spin, opposed spins and as a triplet, in VASP, 12 runs (122 to 127 atoms): 433 to 1,656 s each on 16 vCPUs (AMD EPYC, Intel Xeon).", "r²SCAN+rVV10 relaxation of the film once the gas is taken out, in VASP, with the learned potential PET-MAD choosing the steps, 6 runs (125 atoms): 214 to 465 s each on 16 vCPUs (AMD EPYC, Intel Xeon).", "r²SCAN+rVV10 relaxation and vibrations of the free gas, in VASP, 2 runs (2 to 5 atoms): 303 to 632 s each on 16 vCPUs (Intel Xeon)."]}